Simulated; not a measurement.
{"title": "Selective deposition: binding and first reactions of EtSH [ethanethiol] on bare Mo(110)", "notation": "A star marks what is bound to the surface.", "series": [{"series": "Selective deposition: EtSH [ethanethiol] on each surface", "what_changes": "the surface"}, {"series": "Selective deposition: each inhibitor on bare Mo(110)", "what_changes": "the inhibitor"}], "method": {"slab": "The slab was cut from the bulk crystal, with 4 atomic layers. The lowest 2 are held at the bulk's places. For this record DFT relaxed all but the 32 held atoms of the slab's 64 (Mo₆₄), in a periodic cell of 10.89 by 10.89 Å at 109° (1.12 nm²) that is 25 Å high.", "dft": "Plane-wave PAW DFT, with a cutoff of 510 eV (around which the plane waves fade out), a 3×3 mesh of k-points centred on Γ, Gaussian smearing of 0.2 eV and a dipole correction. Each gas is one molecule in a box, at the same cutoff. Structures were converged on r²SCAN+rVV10's own forces, to 0.03 eV/Å unless a doubt says otherwise, by our optimiser, in which a learned potential only chooses the next point. Each energy is then a single point with a search for lower electronic states, magnetic ones included. The values in optB88-vdW, rev-vdW-DF2 and RPBE are such single points on r²SCAN+rVV10's structures, and not those methods' own minima or saddles. RPBE has no dispersion term, so can put a state that dispersion binds, as it does a large adsorbed molecule, far too high.", "search_for_poses": "Poses of the whole molecule were proposed by the learned potential PET-MAD-S 1.6.0 and another learned potential, from 240 starts and by brief heating. DFT relaxed 7 of the lowest. The bound state is the lowest that stayed whole, of those and of the reactions' own starts, and a lower one may exist.", "search_for_reactions": "The sorts of reaction were chosen by rule, from the molecule's groups and the face's sites. Each was searched with the potential PET-MAD (PET-MAD-S 1.6, learned from r²SCAN without spin), with D3(BJ) added, from many docked starts at a few sites of each kind and from the lowest poses, by climbing from half-made bonds and by driving them. DFT followed the likeliest paths of the likeliest sorts, going by their tops and by how firmly their products are held. A product is its own path's, and a lower one may lie at another site. A saddle has a negative curvature in DFT, and was followed down on both sides. No barrier was searched for between the gas, the bound state and a path's own start. A lower path, or another reaction altogether, may exist.", "warnings": "The optimiser's points go through the program's interface for dynamics, which can warn of a trajectory's energy whenever the search jumps to an unrelated structure. A real change of electronic state at a given structure shows against its single point, and is then listed as a doubt.", "states": "All of these are r²SCAN+rVV10's, unless a key names another method. An atom's number is its place in the cell, and a bonded neighbour is any atom within about 1.3 times the sum of the covalent radii, which at a saddle can be a mere contact. Energies count from the surface before the step, with any arriving gas far away. An imaginary wavenumber is from DFT's curvature along a direction that the optimiser's model gave, so its size is a lower limit. Where a molecule has no bound empty level, its LUMO is a state of its box. A d band's centre is taken from 10 eV below the Fermi level to 5 eV above. The dipole is the whole cell's, and is positive where its positive end is on top. Positions are those of the molecule and the atoms that hold it, with the vacuum along +z."}, "known_errors": ["This method's transition states missed our check against measurements: r²SCAN+rVV10 put 18 of 19, mostly of small molecules on silicon and metals, lower against the gas than experiments do, and was off by 0.38 eV on average (76% of their mean size, or 3.7 decades in a rate at 250 °C), and rev-vdW-DF2 by 0.30 eV (59%). A second check judged r²SCAN+rVV10's mean errors by pass marks that we fixed beforehand. Its measurements are mostly of small molecules, and its desorptions mostly of weakly bound ones, near 200 K. The 55 free-energy barriers to desorption from metals were 22% off, mostly too high, which passes, but is no better than guessing one value for all (rev-vdW-DF2 was 30% off, mostly too low, and misses). Without Au and Ag r²SCAN+rVV10's error is 32%, which would miss. The 31 on bare oxides and graphite were 18% off, which passes (rev-vdW-DF2 was 29% off, and misses). The 20 prefactors of desorption were 1.5 decades off, mostly too high, which only just passes, but is no better than guessing one value for all. The 16 free-energy barriers to a first reaction on metals were 26% off, mostly too low, which misses (rev-vdW-DF2 was 26% off, mostly too low, and misses). The 14 free-energy barriers to a layer's decomposition on metals were 51% off, mostly too high, which misses, and is no better than guessing one value for all (rev-vdW-DF2 was 50% off, and misses). The worst was four times too high, in a perfect layer that left its fragments no free site, and 3 more layers gave no value. The 10 chances that a precursor reacts at a collision were 4.2 decades off, too high in 8, which misses, and is no better than guessing one value for all (rev-vdW-DF2 was 4.0 decades off, too high in 8, and misses). About half of those references are our estimates from the dose that saturates a face, whereas the calculation is for its best site. The 12 chances that H₂ or CH₄ reacts at a collision with a metal were 1.6 decades off, too high in 12, which passes (rev-vdW-DF2 was 1.0 decades off, too high in 10, and passes). The 43 full layers' densities were 27% off, which misses. On metals the outcome was right for 42 of 43 molecules that react on heating, and 18 of 27 that leave whole, which misses. Another 5 of its slowest cases hadn't ended. No rate was checked for a precursor of Mo, Ru or Hf, on a native oxide, or for any precursor on a layer.", "In r²SCAN+rVV10, 39 bound states moved by 0.02 eV on average (1% of the binding), and by 0.2 eV at most. The tops of 34 fastest reactions moved by 0.11 eV (11% of the barrier): four were lower by 0.1 to 0.5 eV, and three were higher, the worst by 0.8 and 1.2 eV. Once a slower reaction's top fell by 0.5 eV, which made it the fastest. Both searches share their potentials and their rules for sites, so they can miss the same path.", "Outside the rates, energies are electronic ones, extrapolated to no smearing, with no zero-point, thermal or entropy terms and no spin–orbit coupling. They hold for this slab and coverage, and the slab's size wasn't varied for this case.", "The face is one ideal slab, without steps, defects or impurities other than any that its description names, and it carries one such molecule in each cell.", "These are calculated steps on ideal slabs, and no forecast of whether or where a film grows, even where the methods agree. A rule that we built on such steps called 22 of 50 published cases of selective deposition rightly (44%), where always saying “no selectivity” gets 25."], "binding": {"value": {"quantity": "adsorption energy, which is negative where it binds. With its sign turned it's the barrier to desorption, if none lies in the way of adsorption", "eV": {"r²SCAN+rVV10": -1.92, "optB88-vdW": -1.69, "rev-vdW-DF2": -1.73, "RPBE": -0.87}, "agreement": "The slab's 3 methods with dispersion agree on the sign, and span 0.23 eV, or 12% of r²SCAN+rVV10's value. RPBE, without dispersion, has the same sign as r²SCAN+rVV10."}, "relaxed_poses_above_the_lowest_in_r²SCAN+rVV10_eV": "0.00 (it reacted), 0.03 (it reacted), 0.04 (it reacted), 1.74, 1.75, 1.78, 1.97. These are the relaxations' own energies, before any search for a lower magnetic state.", "held_by": "2 bonds between its S and the face's Mo", "shortest_distances_Å": {"its S to the face's Mo": 2.43}, "states": {"the surface alone": {"bonded_neighbours_Å": {"Mo53": "10 Mo at 2.65 to 3.14", "Mo54": "10 Mo at 2.65 to 3.14"}, "bader_charges_e": {"Mo53": -0.07, "Mo54": -0.07}, "work_function_eV": 4.74, "d_band_centres_from_the_fermi_level_eV": {"Mo53": -0.34, "Mo54": -0.34}, "dipole_e_Å": 0.08}, "the free molecule": {"bonded_neighbours_Å": {"S67": "H73 1.34, C66 1.82"}, "bader_charges_e": {"S67": 0.0}, "homo_lumo_gap_eV": {"r²SCAN+rVV10": 5.41}}, "the bound molecule": {"bonded_neighbours_Å": {"Mo53": "S67 2.43, 10 Mo at 2.68 to 3.16", "Mo54": "S67 2.43, 10 Mo at 2.68 to 3.16", "S67": "H73 1.36, C66 1.84, Mo54 2.43, Mo53 2.43"}, "bader_charges_e": {"Mo53": 0.13, "Mo54": 0.12, "S67": -0.26, "sum over the atoms from the gas": -0.21}, "work_function_eV": 3.83, "dipole_e_Å": 0.63}}, "vibrations": {"method": "r²SCAN+rVV10, harmonic, with imaginary wavenumbers written as negative", "moving_atoms": "C2H6S", "zero_point_energy_less_the_reactants_eV": 0.04, "wavenumbers_per_cm": [3097, 3091, 3071, 3010, 2990, 2427, 1481, 1476, 1426, 1396, 1269, 1250, 1094, 1057, 973, 897, 736, 615, 548, 367, 279, 224, 182, 160, 87, 51, 34]}, "positions_Å": "Mo53 6.41 5.11 12.66; Mo54 5.39 7.73 12.66; C65 7.68 5.58 16.62; C66 7.19 6.82 15.92; S67 5.93 6.43 14.64; H68 8.44 5.84 17.36; H69 6.87 5.06 17.13; H70 8.14 4.89 15.90; H71 6.72 7.55 16.59; H72 7.99 7.33 15.37; H73 4.95 6.09 15.52"}, "reactions": [{"sort": "a reaction in which its S–H bond parts", "equation": "EtSH → C₂H₅S* + H*", "reacting_bonds": {"where_the_path's_search_began": "as in a pose that reacted while it was relaxed", "bonds_to_break": ["S67–H73"], "pairs_that_the_search_drew_together": ["S67–Mo53", "H73–Mo61"]}, "outcome": "No barrier was found along this path. DFT followed it downhill to the reacted state. It starts 0.29 eV below the reactants apart, with the gas's nearest atom 3.8 Å from one of the surface's.", "doubts": ["Some of these results are doubtful; see the notes after them."], "values": [{"quantity": "reaction energy with all the products on the surface, from the reactants apart", "eV": {"r²SCAN+rVV10": -3.67, "optB88-vdW": -3.27, "rev-vdW-DF2": -3.34, "RPBE": -2.44}, "agreement": "The slab's 3 methods with dispersion agree on the sign, and span 0.40 eV, or 11% of r²SCAN+rVV10's value. RPBE, without dispersion, has the same sign as r²SCAN+rVV10."}], "states": [{"state": "the path's start", "is": "no minimum, but the point from which DFT's free relaxation began, as the potential's search placed it", "energy_eV": -0.29, "lengths_Å": {"S67–H73": 1.34, "S67–Mo53": 4.11, "H73–Mo61": 4.73}}, {"state": "the path's end", "is": "a minimum", "energy_eV": -3.67, "lengths_Å": {"S67–H73": 3.43, "S67–Mo53": 2.42, "H73–Mo61": 2.05}, "bonded_neighbours_Å": {"Mo53": "S67 2.42, 10 Mo at 2.68 to 3.23", "Mo61": "H73 2.05, 10 Mo at 2.67 to 3.15", "S67": "C66 1.85, Mo52 2.41, Mo53 2.42, Mo49 2.46", "H73": "Mo49 1.91, Mo61 2.05, Mo50 2.05"}, "bader_charges_e": {"Mo53": 0.12, "Mo61": 0.07, "S67": -0.7, "H73": -0.49, "sum over the atoms from the gas": -1.07}, "work_function_eV": 4.0, "dipole_e_Å": 0.52, "other_bonds_since_the_reactants": "Mo49–S67, Mo49–H73, Mo50–H73 and Mo52–S67 formed"}], "positions_Å": {"the path's end": "Mo49 3.61 5.14 12.67; Mo50 2.72 7.70 12.61; Mo52 4.53 2.52 12.60; Mo53 6.39 5.16 12.60; Mo61 0.90 5.13 12.61; C65 3.39 3.55 16.45; C66 4.72 4.20 16.15; S67 5.09 4.09 14.34; H68 3.20 3.60 17.53; H69 2.58 4.07 15.93; H70 3.39 2.51 16.14; H71 4.75 5.27 16.37; H72 5.56 3.70 16.64; H73 2.33 6.05 13.76"}, "notes_on_the_results": {"doubts": ["The program warned of the electronic state or energy of the path's start (density in vacuum)."]}}, {"sort": "scission of its S–H bond", "equation": "EtSH → SEt* + H*, by S–H scission", "reacting_bonds": {"where_the_path's_search_began": "with the molecule's H brought to a Mo atom bonded to ten Mo, and its S to a Mo atom bonded to ten Mo", "bonds_to_break": ["S67–H73"], "pairs_that_the_search_drew_together": ["H73–Mo53", "S67–Mo49"]}, "outcome": "One saddle was found on the path.", "values": [{"quantity": "barrier, from the bound molecule to the highest saddle", "eV": {"r²SCAN+rVV10": 0.15, "optB88-vdW": 0.18, "rev-vdW-DF2": 0.16, "RPBE": 0.2}, "agreement": "The slab's 3 methods with dispersion span 0.03 eV, or 20% of r²SCAN+rVV10's value."}, {"quantity": "energy of the highest saddle, from the reactants apart", "eV": {"r²SCAN+rVV10": -1.77, "optB88-vdW": -1.51, "rev-vdW-DF2": -1.57, "RPBE": -0.68}, "agreement": "The slab's 3 methods with dispersion agree on the sign, and span 0.26 eV, or 15% of r²SCAN+rVV10's value. RPBE, without dispersion, has the same sign as r²SCAN+rVV10."}, {"quantity": "reaction energy with all the products on the surface, from the reactants apart", "eV": {"r²SCAN+rVV10": -3.62, "optB88-vdW": -3.23, "rev-vdW-DF2": -3.3, "RPBE": -2.41}, "agreement": "The slab's 3 methods with dispersion agree on the sign, and span 0.39 eV, or 11% of r²SCAN+rVV10's value. RPBE, without dispersion, has the same sign as r²SCAN+rVV10."}], "notes": ["In the potential, 17 of the 19 paths that were found reached the product with no saddle."], "states": [{"state": "the saddle", "is": "a saddle", "energy_eV": -1.77, "lengths_Å": {"S67–H73": 1.41, "H73–Mo53": 2.35, "S67–Mo49": 2.4}, "imaginary_wavenumber_per_cm": 71, "bonded_neighbours_Å": {"Mo49": "S67 2.40, 10 Mo at 2.65 to 3.18", "Mo53": "10 Mo at 2.64 to 3.14, S67 2.77", "S67": "H73 1.41, C66 1.87, Mo49 2.40, Mo52 2.41, Mo53 2.77", "H73": "S67 1.41"}, "bader_charges_e": {"Mo49": 0.14, "Mo53": 0.01, "S67": -0.37, "H73": -0.06, "sum over the atoms from the gas": -0.32}, "work_function_eV": 3.81, "dipole_e_Å": 0.64, "other_bonds_since_the_reactants": "Mo52–S67 formed"}, {"state": "the path's end", "is": "a minimum", "energy_eV": -3.62, "lengths_Å": {"S67–H73": 3.47, "H73–Mo53": 1.99, "S67–Mo49": 2.44}, "bonded_neighbours_Å": {"Mo49": "S67 2.44, 10 Mo at 2.66 to 3.17", "Mo53": "H73 1.99, S67 2.42, 10 Mo at 2.72 to 3.18", "S67": "C66 1.85, Mo52 2.41, Mo53 2.42, Mo49 2.44", "H73": "Mo57 1.93, Mo53 1.99, Mo58 2.04"}, "bader_charges_e": {"Mo49": 0.17, "Mo53": 0.3, "S67": -0.69, "H73": -0.49, "sum over the atoms from the gas": -1.07}, "work_function_eV": 3.99, "dipole_e_Å": 0.52, "other_bonds_since_the_reactants": "Mo52–S67, Mo53–S67, Mo57–H73 and Mo58–H73 formed"}]}, {"sort": "scission of one of its C–H bonds", "equation": "EtSH → C₂H₅S* + H*, by C–H scission", "reacting_bonds": {"where_the_path's_search_began": "at a C bonded to one C, two H and one S, over one Mo atom", "bonds_to_break": ["C66–H72"], "pairs_that_the_search_drew_together": ["H72–Mo58", "C66–Mo58"]}, "outcome": "One saddle was found on the path.", "values": [{"quantity": "barrier, from the bound molecule to the highest saddle", "eV": {"r²SCAN+rVV10": 0.7, "optB88-vdW": 0.76, "rev-vdW-DF2": 0.67, "RPBE": 0.93}, "agreement": "The slab's 3 methods with dispersion span 0.09 eV, or 13% of r²SCAN+rVV10's value."}, {"quantity": "energy of the highest saddle, from the reactants apart", "eV": {"r²SCAN+rVV10": -1.22, "optB88-vdW": -0.93, "rev-vdW-DF2": -1.06, "RPBE": 0.06}, "agreement": "The slab's 3 methods with dispersion agree on the sign, and span 0.29 eV, or 24% of r²SCAN+rVV10's value. RPBE, without dispersion, has the opposite sign to r²SCAN+rVV10."}, {"quantity": "reaction energy with all the products on the surface, from the reactants apart", "eV": {"r²SCAN+rVV10": -2.21, "optB88-vdW": -1.85, "rev-vdW-DF2": -1.96, "RPBE": -0.78}, "agreement": "The slab's 3 methods with dispersion agree on the sign, and span 0.36 eV, or 16% of r²SCAN+rVV10's value. RPBE, without dispersion, has the same sign as r²SCAN+rVV10."}], "notes": ["In the potential, 1 of the 23 paths that were found reached the product with no saddle."], "states": [{"state": "the saddle", "is": "a saddle", "energy_eV": -1.22, "lengths_Å": {"C66–H72": 1.43, "H72–Mo58": 1.81, "C66–Mo58": 2.43}, "imaginary_wavenumber_per_cm": 1039, "bonded_neighbours_Å": {"Mo58": "H72 1.81, C66 2.43, 10 Mo at 2.70 to 3.15, S67 2.81", "C66": "H71 1.09, C65 1.51, S67 1.82, Mo58 2.43", "H72": "Mo58 1.81"}, "bader_charges_e": {"Mo58": 0.21, "C66": -0.25, "H72": -0.12, "sum over the atoms from the gas": -0.57}, "work_function_eV": 3.97, "dipole_e_Å": 0.54, "other_bonds_since_the_reactants": "Mo53–S67, Mo54–S67 and Mo58–S67 formed"}, {"state": "the path's end", "is": "a minimum", "energy_eV": -2.21, "lengths_Å": {"C66–H72": 2.63, "H72–Mo58": 2.0, "C66–Mo58": 2.27}, "bonded_neighbours_Å": {"Mo58": "H72 2.00, C66 2.27, 10 Mo at 2.75 to 3.17, S67 2.89", "C66": "H71 1.09, C65 1.51, S67 1.77, Mo58 2.27", "H72": "Mo62 1.92, Mo63 1.99, Mo58 2.00"}, "bader_charges_e": {"Mo58": 0.4, "C66": -0.34, "H72": -0.48, "sum over the atoms from the gas": -1.08}, "work_function_eV": 4.07, "dipole_e_Å": 0.47, "other_bonds_since_the_reactants": "Mo53–S67, Mo54–S67, Mo58–S67, Mo62–H72 and Mo63–H72 formed"}]}], "other_sorts_that_were_searched": [{"sort": "scission of its C–S bond", "equation": "EtSH → SH* + C₂H₅*", "outcome": "The potential ranked it behind those above, so DFT didn't follow it."}], "rates": {"about": "Rates are by transition-state theory, from each named method's energies on r²SCAN+rVV10's structures, with a value for each temperature. The spread is the range of the methods' logarithms. rev-vdW-DF2 and optB88-vdW are close kin, so their agreement shows little. Gases are ideal, with their translation, rigid rotation, symmetry number and spin. Calculated vibrations are r²SCAN+rVV10's harmonic ones, of the whole molecule and of the surface's light atoms that it engages. A small imaginary one counts as real, and any under 50 cm⁻¹ is raised to that. Estimated vibrations come from a rule of ours, which turns a gas's rigid motions into soft vibrations and is fitted to calculated ones, so their prefactors are only typical ones. On 919 calculated states, most of them outside that fit, it misses the free energy's thermal part by 12% on average (about 13-fold in a rate at 280 °C), and by far more with bulky ligands, so it's shifted to match a like calculated state where there is one. Every site is taken to cover 0.2 nm², to match the calculated one, to ignore its neighbours and to trap each molecule that strikes it while it's empty. Desorption follows from that by detailed balance. “At once” marks a constant over kT/h, about 10¹³ s⁻¹, where this theory fails and no spread is given. A reaction's rate is how fast an unreacted site is converted for good, if that were its only reaction. A product can fall back until its by-product leaves, or until a further step uses it up, which is assumed to take a second. Only the time that a site spends unreacted is counted, so a rate can exceed that step's. A reaction with no barrier, whose product lies below the bound molecule, is taken straight from the gas, with no wait as that molecule, so its rate is an upper limit. An H atom that splits off an arriving molecule on a metal is assumed not to return. The rate includes the wait for a molecule, so it can't exceed the collisions, and methods that all reach that limit may still differ on the barrier. Tunnelling, other conformers and a weakly bound molecule's free gliding are left out, so the spread isn't the whole error. These are single steps on an ideal face, and not rates of growth.", "celsius": [150, 250, 350, 450], "gas_pressure_Pa": 10, "log10_collisions_with_a_site_per_second": [4.5, 4.5, 4.4, 4.4], "the_whole_molecule": {"vibrations": "calculated", "entropy_of_adsorption_J_per_mol_K_at_250_C_and_1_bar": -174, "desorption": {"log10_prefactor_per_second_at_250_C": 17.3, "arrhenius_activation_energy_eV_at_250_C": {"r²SCAN+rVV10": 1.82, "rev-vdW-DF2": 1.64, "optB88-vdW": 1.6}, "log10_rate_constant_per_second": {"r²SCAN+rVV10": [-4.4, -0.2, 2.6, 4.6], "rev-vdW-DF2": [-2.2, 1.5, 4.0, 5.8], "optB88-vdW": [-1.7, 1.9, 4.4, 6.1], "spread": [2.7, 2.1, 1.8, 1.5]}}, "log10_share_of_sites_taken_if_it_did_not_react": {"r²SCAN+rVV10": [0.0, 0.0, 0.0, -0.4], "rev-vdW-DF2": [0.0, 0.0, -0.1, -1.5], "optB88-vdW": [0.0, 0.0, -0.3, -1.8], "spread": [0.0, 0.0, 0.3, 1.4]}}, "reactions": [{"equation": "EtSH → C₂H₅S* + H*", "note": "No barrier was found on the path to its product, so its rate is an upper limit.", "vibrations": "calculated", "log10_chance_that_a_colliding_molecule_reacts_before_it_leaves": {"r²SCAN+rVV10": [0.0, 0.0, 0.0, 0.0], "rev-vdW-DF2": [0.0, 0.0, 0.0, 0.0], "optB88-vdW": [0.0, 0.0, 0.0, 0.0], "spread": [0.0, 0.0, 0.0, 0.0]}, "log10_rate_per_site_per_second_if_it_were_the_only_reaction": {"r²SCAN+rVV10": [4.5, 4.5, 4.4, 4.4], "rev-vdW-DF2": [4.5, 4.5, 4.4, 4.4], "optB88-vdW": [4.5, 4.5, 4.4, 4.4], "spread": [0.0, 0.0, 0.0, 0.0]}}, {"equation": "EtSH → SEt* + H*, by S–H scission", "vibrations": "calculated and estimated", "over_its_transition_state_from_the_bound_molecule": {"log10_prefactor_per_second_at_250_C": 13.3, "log10_rate_constant_per_second": {"r²SCAN+rVV10": [11.3, 11.7, 12.0, 12.2], "rev-vdW-DF2": [11.2, 11.6, 11.9, 12.1], "optB88-vdW": [10.9, 11.3, 11.7, 11.9], "spread": [0.4, 0.4, 0.3, 0.3]}}, "log10_rate_per_site_per_second_if_it_were_the_only_reaction": {"r²SCAN+rVV10": [4.5, 4.5, 4.4, 4.4], "rev-vdW-DF2": [4.5, 4.5, 4.4, 4.4], "optB88-vdW": [4.5, 4.5, 4.4, 4.4], "spread": [0.0, 0.0, 0.0, 0.0]}}, {"equation": "EtSH → C₂H₅S* + H*, by C–H scission", "note": "By r²SCAN+rVV10 at 250 °C its H could return within a second, so its rate holds only if that H is carried off.", "vibrations": "calculated and estimated", "over_its_transition_state_from_the_bound_molecule": {"log10_prefactor_per_second_at_250_C": 13.3, "log10_rate_constant_per_second": {"r²SCAN+rVV10": [5.4, 6.9, 7.9, 8.7], "rev-vdW-DF2": [5.7, 7.1, 8.1, 8.9], "optB88-vdW": [4.6, 6.3, 7.4, 8.2], "spread": [1.1, 0.8, 0.7, 0.7]}}, "log10_rate_per_site_per_second_if_it_were_the_only_reaction": {"r²SCAN+rVV10": [4.5, 4.5, 4.4, 4.4], "rev-vdW-DF2": [4.5, 4.5, 4.4, 4.4], "optB88-vdW": [4.3, 4.5, 4.4, 4.4], "spread": [0.2, 0.0, 0.0, 0.0]}}]}, "run_times": ["placing of the adsorbate's starts, by geometry alone: 3 s on 4 vCPUs (Intel Xeon).", "relaxations with a learned potential, and not DFT, 2 runs (73 atoms): 2 to 38 s each on one shared H100.", "anneals by molecular dynamics, and relaxations with a learned potential, and not DFT, 4 runs (73 atoms): 30 to 64 s each on one shared H100.", "search for poses with the learned potential PET-MAD-S 1.6.0 and D3 (73 atoms): 974 s on 16 vCPUs (AMD EPYC).", "r²SCAN+rVV10 relaxation, with the learned potential PET-MAD choosing the steps, 11 runs (64 to 73 atoms): 94 to 742 s each on 16 vCPUs (AMD EPYC).", "r²SCAN+rVV10 single point, with a search for lower electronic states, 13 runs (64 to 73 atoms): 462 to 838 s each on 16 vCPUs (AMD EPYC).", "r²SCAN+rVV10 relaxation of a molecule in the DFT code, with the learned potential PET-MAD choosing the steps (9 atoms): 22 s on 8 vCPUs (AMD EPYC).", "r²SCAN+rVV10 single point of a molecule in the DFT code, with a search for lower electronic states (9 atoms): 23 s on 8 vCPUs (AMD EPYC).", "search for the step's paths with the learned potential PET-MAD and D3(BJ), 3 runs (73 atoms): 1,353 to 1,496 s each on 16 vCPUs (AMD EPYC, Intel Xeon).", "r²SCAN+rVV10 search for saddles and their ends in the DFT code, with the learned potential PET-MAD choosing the steps, 3 runs (73 atoms): 641 to 3,864 s each on 16 vCPUs (AMD EPYC).", "rev-vdW-DF2 single point of a molecule in the DFT code, with a search for lower electronic states (9 atoms): 14 s on 8 vCPUs (AMD EPYC).", "optB88-vdW single point of a molecule in the DFT code, with a search for lower electronic states (9 atoms): 15 s on 8 vCPUs (AMD EPYC).", "RPBE single point of a molecule in the DFT code, with a search for lower electronic states (9 atoms): 9 s on 8 vCPUs (AMD EPYC).", "rev-vdW-DF2 single point, with a search for lower electronic states, 3 runs (64 to 73 atoms): 250 to 312 s each on 16 vCPUs (AMD EPYC).", "optB88-vdW single point, with a search for lower electronic states, 3 runs (64 to 73 atoms): 269 to 311 s each on 16 vCPUs (AMD EPYC).", "RPBE single point, with a search for lower electronic states, 3 runs (64 to 73 atoms): 253 to 416 s each on 16 vCPUs (AMD EPYC).", "rev-vdW-DF2 single points on 3 structures in the DFT code, with a search for lower electronic states, 2 runs (73 atoms): 757 to 877 s each on 16 vCPUs (AMD EPYC).", "optB88-vdW single points on 3 structures in the DFT code, with a search for lower electronic states, 2 runs (73 atoms): 722 to 958 s each on 16 vCPUs (AMD EPYC).", "RPBE single points on 3 structures in the DFT code, with a search for lower electronic states, 2 runs (73 atoms): 724 to 784 s each on 16 vCPUs (AMD EPYC).", "r²SCAN+rVV10 force constants by finite differences in the DFT code, 2 runs (73 atoms): 2,604 to 2,646 s each on 16 vCPUs (AMD EPYC).", "r²SCAN+rVV10 force constants by finite differences in the DFT code (9 atoms): 149 s on 8 vCPUs (AMD EPYC)."]}